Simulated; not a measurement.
{"title": "In(CH₃)₃(g) + H* → In(CH₃)₂* + CH₄(g), at a surface N atom on H-covered GaN(000-1)", "sort": "exchange with a surface group", "process": "epitaxy on GaN from the vapour, or its doping, pretreatment or contamination", "equation": "In(CH₃)₃(g) + H* → In(CH₃)₂* + CH₄(g)", "surface": "H-covered GaN(000-1): the face that ends in N. Three top atoms in four bear H. The site is a surface N atom. In the equation, * marks a group on the surface.", "molecules": ["trimethylindium"], "series": [{"series": "exchange with a surface group, as the face changes (reaction: In(CH₃)₃(g) + H* → In(CH₃)₂* + CH₄(g); crystal: GaN; cover of the other sites: H)", "what_changes": "the face", "here": "(000-1), at a surface N atom, with one top atom in four uncovered"}, {"series": "exchange with a surface group, as the reaction changes (crystal: GaN; face: (000-1); cover of the other sites: H; at a surface N atom, with one top atom in four uncovered)", "what_changes": "the reaction", "here": "In(CH₃)₃(g) + H* → In(CH₃)₂* + CH₄(g)"}, {"series": "exchange with a surface group, as the crystal changes (reaction: In(CH₃)₃(g) + H* → In(CH₃)₂* + CH₄(g); face: (000-1); cover of the other sites: H; at a surface N atom, with one top atom in four uncovered)", "what_changes": "the crystal", "here": "GaN"}], "method": {"slab": "The slab has 8 atomic layers, and was built at the bulk's r²SCAN+rVV10 lattice constants. Its lowest two layers are held, as is the underside's ending of H on three dangling bonds in four and NH₃ on the fourth. The top's reconstruction and cover were chosen, and weren't tested against others. For this record DFT relaxed all but the 45 held atoms of the slab's 126 (Ga₄₈N₅₁H₂₇), in a periodic cell of 11.01 by 11.01 Å at 120° (1.05 nm²) that is 27.5 Å high.", "dft": "Plane-wave PAW DFT in our DFT code, with a cutoff of 510 eV (around which the plane waves fade out), a 2×2 mesh of k-points shifted from Γ by 0.5 and 0.5 of a step, Gaussian smearing of 0.02 eV and a dipole correction. Each gas is one molecule in a box, at the same cutoff. Structures were converged on r²SCAN+rVV10's own forces, to 0.03 eV/Å unless a doubt says otherwise, by our optimiser, in which a learned potential only chooses the next point. Each energy is then a single point with a search for lower electronic states, magnetic ones included. The values in HSE06-D3(BJ), rev-vdW-DF2, RPBE and ωB97M-V are such single points on r²SCAN+rVV10's structures, and not those methods' own minima or saddles. RPBE has no dispersion term, so can put a state that dispersion binds, as it does a large adsorbed molecule, far too high. The values on a finer k-mesh are single points on the same structures. VASP 6.6.1 repeated r²SCAN+rVV10's single points, with its own PAW datasets and a cutoff of 600 eV.", "search": "Paths were searched with the potential PET-MAD (PET-MAD-S 1.6, learned from r²SCAN without spin), with D3(BJ) added. From 1 choice of reacting atoms it relaxed 109 poses with the bonds half made, tried to climb from 15 of them to saddles, and drove the bonds from 10 other starts, and found 25 paths, repeats included. 2 of the lowest paths were then tried in DFT. The record gives one that runs downhill from the gas if there is one, and otherwise the lowest, preferring those without side reactions. Each saddle has a negative curvature in DFT, and was followed down on both sides. A lower path, or another reaction altogether, may exist. Any barrier between the gas and the path's start wasn't searched for in DFT.", "zero_point_terms": "They are harmonic, from the vibrations of 18 atoms at and around the reacting bonds, with all the others held. Each is for r²SCAN+rVV10's own states, and needn't suit a method whose value is between others.", "warnings": "The optimiser's points go through the program's interface for dynamics, which can warn of a trajectory's energy whenever the search jumps to an unrelated structure. A real change of electronic state at a given structure shows against its single point, and is then listed as a doubt."}, "known_errors": ["This sort of step hasn't been checked against measurements. Where 17 of our saddles' energies from the gas were set against experiments, mostly for small molecules on silicon and metals, r²SCAN+rVV10 was off by 0.38 eV on average (70% of their mean size), and too low in 16. On the same structures the error was 0.30 eV (55%) in rev-vdW-DF2, 0.28 eV (51%) in RPBE.", "In 94 random steps of this kind, a second search with two to four times the tries found a path more than 0.1 eV lower, or one with no barrier, in 6, where barriers averaged 1.0 eV. Six slower ones hadn't ended, and neither search can find a mechanism that wasn't among its routes.", "On our structures, mostly of non-metals, VASP's single points repeated 133 of r²SCAN+rVV10's barriers to 0.008 eV on average (1% of their mean size), and 159 reaction energies to 0.012 eV (1%). A finer k-mesh moved such values by under 0.01 eV on average (under 1%), and by 0.17 eV at most.", "Energies are electronic ones, extrapolated to no smearing, with no zero-point, thermal or entropy terms and no spin–orbit coupling. They hold for this slab and coverage, and the slab's size wasn't varied for this case."], "reacting_bonds": {"site_and_mechanism": "the molecule's C atom bonds to the surface group's H atom, and the rest of the molecule stays on the surface", "bonds_to_form": ["C128–H125"], "bonds_to_break": ["In127–C128", "N5–H125"], "pairs_that_the_search_drew_together": ["In127–N5"]}, "outcome": "One saddle was found on the path.", "values": [{"quantity": "barrier", "definition": "The energy of the saddle less that of the path's start.", "eV": {"r²SCAN+rVV10": 1.34, "HSE06-D3(BJ)": 1.45, "rev-vdW-DF2": 1.25, "RPBE": 1.26, "ωB97M-V": 1.59, "r²SCAN+rVV10 on a finer k-mesh": 1.34, "r²SCAN+rVV10 in VASP": 1.34}, "agreement": "The slab's 4 methods with dispersion span 0.34 eV, or 25% of r²SCAN+rVV10's value.", "zero_point_term_to_add_eV": {"r²SCAN+rVV10": -0.15}}, {"quantity": "saddle's energy from the gas", "definition": "The energy of the saddle less that of the reactants apart. It's negative where the saddle lies below the gas's level.", "eV": {"r²SCAN+rVV10": -0.46, "HSE06-D3(BJ)": -0.53, "rev-vdW-DF2": -0.28, "RPBE": 0.8, "ωB97M-V": -0.28, "r²SCAN+rVV10 on a finer k-mesh": -0.46, "r²SCAN+rVV10 in VASP": -0.47}, "agreement": "The slab's 4 methods with dispersion agree on the sign, and span 0.25 eV, or 54% of r²SCAN+rVV10's value. RPBE, without dispersion, has the opposite sign to r²SCAN+rVV10.", "zero_point_term_to_add_eV": {"r²SCAN+rVV10": -0.09}}, {"quantity": "reverse barrier", "definition": "The energy of the saddle less that of the path's end.", "eV": {"r²SCAN+rVV10": 1.07, "HSE06-D3(BJ)": 1.1, "rev-vdW-DF2": 1.06, "RPBE": 1.21, "ωB97M-V": 1.22, "r²SCAN+rVV10 on a finer k-mesh": 1.07, "r²SCAN+rVV10 in VASP": 1.07}, "agreement": "The slab's 4 methods with dispersion span 0.16 eV, or 15% of r²SCAN+rVV10's value.", "zero_point_term_to_add_eV": {"r²SCAN+rVV10": -0.13}}, {"quantity": "adsorption energy", "definition": "The energy of the path's start less that of the reactants apart. It's negative where the gas binds, before it reacts. Only places near the reacting sites were searched.", "eV": {"r²SCAN+rVV10": -1.79, "HSE06-D3(BJ)": -1.98, "rev-vdW-DF2": -1.53, "RPBE": -0.46, "ωB97M-V": -1.87, "r²SCAN+rVV10 on a finer k-mesh": -1.79, "r²SCAN+rVV10 in VASP": -1.81}, "agreement": "The slab's 4 methods with dispersion agree on the sign, and span 0.45 eV, or 25% of r²SCAN+rVV10's value. RPBE, without dispersion, has the same sign as r²SCAN+rVV10.", "zero_point_term_to_add_eV": {"r²SCAN+rVV10": 0.06}}, {"quantity": "reaction energy", "definition": "The energy of the products apart less that of the reactants apart. It's negative where the step releases energy. The surface after was relaxed from this path's end, and may not be in its lowest form.", "eV": {"r²SCAN+rVV10": -1.32, "HSE06-D3(BJ)": -1.39, "rev-vdW-DF2": -1.16, "RPBE": -0.49, "ωB97M-V": -1.28, "r²SCAN+rVV10 on a finer k-mesh": -1.32, "r²SCAN+rVV10 in VASP": -1.32}, "agreement": "The slab's 4 methods with dispersion agree on the sign, and span 0.23 eV, or 17% of r²SCAN+rVV10's value. RPBE, without dispersion, has the same sign as r²SCAN+rVV10.", "zero_point_term_to_add_eV": {"r²SCAN+rVV10": 0.0}}, {"quantity": "reaction energy before anything leaves", "definition": "The energy of the path's end less that of the reactants apart.", "eV": {"r²SCAN+rVV10": -1.53, "HSE06-D3(BJ)": -1.63, "rev-vdW-DF2": -1.34, "RPBE": -0.4, "ωB97M-V": -1.51, "r²SCAN+rVV10 on a finer k-mesh": -1.53, "r²SCAN+rVV10 in VASP": -1.54}, "agreement": "The slab's 4 methods with dispersion agree on the sign, and span 0.29 eV, or 19% of r²SCAN+rVV10's value. RPBE, without dispersion, has the same sign as r²SCAN+rVV10.", "zero_point_term_to_add_eV": {"r²SCAN+rVV10": 0.04}}, {"quantity": "desorption energy of what leaves", "definition": "The energy of the products apart less that of the path's end. It includes the surface's relaxation afterwards, and no barrier to it was searched for.", "eV": {"r²SCAN+rVV10": 0.21, "HSE06-D3(BJ)": 0.24, "rev-vdW-DF2": 0.18, "RPBE": -0.09, "ωB97M-V": 0.23, "r²SCAN+rVV10 on a finer k-mesh": 0.21, "r²SCAN+rVV10 in VASP": 0.21}, "agreement": "The slab's 4 methods with dispersion agree on the sign, and span 0.06 eV, or 29% of r²SCAN+rVV10's value. RPBE, without dispersion, has the opposite sign to r²SCAN+rVV10.", "zero_point_term_to_add_eV": {"r²SCAN+rVV10": -0.04}}], "rate_constants": {"about": "log₁₀ of rates in s⁻¹ over one saddle at one site, by harmonic transition-state theory. Each takes its method's energies, and r²SCAN+rVV10's quantum vibrations of the atoms that the zero-point terms cover, with those under 50 cm⁻¹ raised to that. The spread is that of the methods with dispersion. It isn't the whole error, since tunnelling, other paths, anharmonic motion and the other atoms' entropy are left out. None is given where a barrier is too low for the theory, or from a molecule that the method binds by under 3kT. They haven't been checked against measurements, and aren't rates of growth or etching.", "tables": [{"of": "From the gas over the saddle. It's for a free site and an ideal gas at 1 Torr, and holds while adsorbed molecules mostly desorb again. None is given where they would mostly fill the site.", "rates": [{"celsius": 700, "log10_per_second": {"r²SCAN+rVV10": 2.7, "HSE06-D3(BJ)": 3.1, "rev-vdW-DF2": 1.8, "RPBE": -3.8, "ωB97M-V": 1.8}, "spread_in_decades": 1.3}, {"celsius": 900, "log10_per_second": {"r²SCAN+rVV10": 2.4, "HSE06-D3(BJ)": 2.7, "rev-vdW-DF2": 1.6, "RPBE": -3.1, "ωB97M-V": 1.6}, "spread_in_decades": 1.1}, {"celsius": 1100, "log10_per_second": {"r²SCAN+rVV10": 2.2, "HSE06-D3(BJ)": 2.4, "rev-vdW-DF2": 1.5, "RPBE": -2.5, "ωB97M-V": 1.5}, "spread_in_decades": 0.9}]}, {"of": "From the path's start over the saddle. The molecule can desorb instead, so this doesn't rank gases by how readily they react.", "rates": [{"celsius": 700, "log10_per_second": {"r²SCAN+rVV10": 7.6, "HSE06-D3(BJ)": 7.0, "rev-vdW-DF2": 8.1, "RPBE": 8.0, "ωB97M-V": 6.3}, "spread_in_decades": 1.8}, {"celsius": 900, "log10_per_second": {"r²SCAN+rVV10": 8.7, "HSE06-D3(BJ)": 8.2, "rev-vdW-DF2": 9.1, "RPBE": 9.1, "ωB97M-V": 7.6}, "spread_in_decades": 1.5}, {"celsius": 1100, "log10_per_second": {"r²SCAN+rVV10": 9.5, "HSE06-D3(BJ)": 9.1, "rev-vdW-DF2": 9.8, "RPBE": 9.8, "ωB97M-V": 8.6}, "spread_in_decades": 1.2}]}]}, "states": {"about": "All of these are r²SCAN+rVV10's, unless a key names another method. An atom's number is its place in the cell, and a bonded neighbour is any atom within about 1.3 times the sum of the covalent radii, which at a saddle can be a mere contact. Energies count from the surface before the step, with any arriving gas far away. An imaginary wavenumber is from DFT's curvature along a direction that the optimiser's model gave, so its size is a lower limit. Stiff vibrations are the harmonic ones above 1300 cm⁻¹, of the atoms around the reacting bonds alone. A slab's gap and edges are those of the whole thin slab at its k-points, surface states and underside included, so they aren't the material's own. Those points omit Γ, so they can overstate even the slab's gap, and serve only to compare states. Where a molecule has no bound empty level, its LUMO is a state of its box. The dipole is the whole cell's, and is positive where its positive end is on top.", "in_order": [{"state": "the surface before the step", "is": "a minimum", "lengths_Å": {"N5–H125": 1.02}, "stiff_vibrations_per_cm": [3454], "bonded_neighbours_Å": {"N5": "H125 1.02, Ga18 1.94, Ga15 1.96, Ga19 1.96", "H125": "N5 1.02"}, "bader_charges_e": {"N5": -1.47, "H125": 0.35}, "gap_eV": {"r²SCAN+rVV10": 3.11, "HSE06-D3(BJ)": 3.84}, "band_edges_from_the_vacuum_eV": {"r²SCAN+rVV10": {"highest_filled": -4.45, "lowest_empty": -1.34}, "HSE06-D3(BJ)": {"highest_filled": -4.94, "lowest_empty": -1.1}}, "dipole_e_Å": 0.14}, {"state": "the arriving gas", "is": "a molecule of InC₃H₉", "lengths_Å": {"In127–C128": 2.17}, "bonded_neighbours_Å": {"In127": "C136 2.17, C132 2.17, C128 2.17", "C128": "H130 1.09, H131 1.09, H129 1.09, In127 2.17"}, "bader_charges_e": {"In127": 1.23, "C128": -0.38}, "homo_lumo_gap_eV": {"r²SCAN+rVV10": 4.76, "HSE06-D3(BJ)": 5.4}}, {"state": "the path's start", "is": "a minimum", "energy_eV": -1.79, "lengths_Å": {"C128–H125": 2.38, "In127–C128": 2.21, "N5–H125": 1.02, "In127–N5": 3.97}, "bonded_neighbours_Å": {"N5": "H125 1.02, Ga18 1.93, Ga19 1.94, Ga15 1.96", "H125": "N5 1.02", "In127": "C132 2.21, C128 2.21, C136 2.21, N10 2.28", "C128": "H131 1.09, H129 1.09, H130 1.09, In127 2.21"}, "bader_charges_e": {"N5": -1.5, "H125": 0.38, "In127": 1.31, "C128": -0.38, "sum over the atoms from the gas": -0.15}, "gap_eV": {"r²SCAN+rVV10": 3.14, "HSE06-D3(BJ)": 4.0}, "dipole_e_Å": -0.47, "other_bonds_since_the_reactants": "N10–In127 formed"}, {"state": "the saddle", "is": "a saddle", "energy_eV": -0.46, "lengths_Å": {"C128–H125": 1.31, "In127–C128": 2.55, "N5–H125": 1.46, "In127–N5": 3.58}, "angles_deg": {"In127–C128–H125": 75, "N5–H125–C128": 162}, "imaginary_wavenumber_per_cm": 1156, "bonded_neighbours_Å": {"N5": "Ga19 1.89, Ga18 1.89, Ga15 1.92", "H125": "C128 1.31", "In127": "N10 2.17, C132 2.18, C136 2.18, C128 2.55", "C128": "H130 1.09, H129 1.09, H131 1.10, H125 1.31, In127 2.55"}, "bader_charges_e": {"N5": -1.6, "H125": 0.35, "In127": 1.36, "C128": -0.37}, "gap_eV": {"r²SCAN+rVV10": 2.98, "HSE06-D3(BJ)": 3.76}, "dipole_e_Å": -0.05, "other_bonds_since_the_reactants": "N10–In127 formed"}, {"state": "the path's end", "is": "a minimum", "energy_eV": -1.53, "lengths_Å": {"C128–H125": 1.09, "In127–C128": 3.65, "N5–H125": 3.3, "In127–N5": 2.29}, "bonded_neighbours_Å": {"N5": "Ga18 1.92, Ga19 1.93, Ga15 1.96, In127 2.29", "H125": "C128 1.09", "In127": "C136 2.19, C132 2.19, N5 2.29, N10 2.35", "C128": "H129 1.09, H130 1.09, H131 1.09, H125 1.09"}, "bader_charges_e": {"N5": -1.64, "H125": 0.05, "In127": 1.39, "C128": -0.03}, "gap_eV": {"r²SCAN+rVV10": 3.01, "HSE06-D3(BJ)": 3.82}, "dipole_e_Å": -0.12, "other_bonds_since_the_reactants": "N10–In127 formed"}, {"state": "the surface after the step", "is": "a minimum", "lengths_Å": {"In127–N5": 2.29}, "bonded_neighbours_Å": {"N5": "Ga18 1.92, Ga19 1.93, Ga15 1.96, In127 2.29", "In127": "C136 2.19, C132 2.19, N5 2.29, N10 2.34"}, "bader_charges_e": {"N5": -1.64, "In127": 1.38}, "gap_eV": {"r²SCAN+rVV10": 3.0, "HSE06-D3(BJ)": 3.79}, "band_edges_from_the_vacuum_eV": {"r²SCAN+rVV10": {"highest_filled": -4.72, "lowest_empty": -1.72}, "HSE06-D3(BJ)": {"highest_filled": -5.24, "lowest_empty": -1.45}}, "dipole_e_Å": -0.08, "other_bonds_since_the_reactants": "N10–In127 formed"}, {"state": "the leaving gas", "is": "a molecule of CH₄", "lengths_Å": {"C128–H125": 1.09}, "bonded_neighbours_Å": {"H125": "C128 1.09", "C128": "H129 1.09, H130 1.09, H131 1.09, H125 1.09"}, "bader_charges_e": {"H125": -0.01, "C128": 0.02}, "homo_lumo_gap_eV": {"r²SCAN+rVV10": 9.74, "HSE06-D3(BJ)": 10.18}}]}, "structures": {"about": "Positions in Å of the reacting groups and the atoms that hold them, with the vacuum along +z. The slab is periodic in its plane, so two bonded atoms may be printed a cell apart. The minima and saddles are r²SCAN+rVV10's.", "the path's start": "N5 1.84 3.18 16.62; N10 1.83 6.35 16.72; Ga15 0.95 1.52 16.06; Ga18 3.67 3.17 16.01; Ga19 0.94 4.80 16.05; H125 1.84 3.19 17.64; In127 1.83 6.36 19.00; C128 1.31 4.32 19.67; H129 0.45 3.85 19.17; H130 2.15 3.62 19.61; H131 1.04 4.40 20.73; C132 0.33 7.83 19.67; H133 0.53 8.01 20.73; H134 0.36 8.80 19.17; H135 -0.69 7.45 19.61; C136 3.86 6.92 19.67; H137 4.04 8.00 19.61; H138 3.92 6.66 20.73; H139 4.69 6.41 19.17", "the saddle": "N5 1.83 3.22 16.69; N10 1.83 6.32 16.69; Ga15 0.99 1.59 16.12; Ga18 3.61 3.17 16.03; Ga19 0.94 4.73 15.99; H125 1.85 3.63 18.09; In127 1.85 6.07 18.84; C128 1.86 3.58 19.40; H129 0.99 2.93 19.51; H130 2.76 2.98 19.52; H131 1.82 4.23 20.29; C132 -0.04 6.62 19.78; H133 -0.05 6.26 20.81; H134 -0.15 7.71 19.82; H135 -0.91 6.21 19.27; C136 3.76 6.59 19.76; H137 3.85 7.68 19.86; H138 3.79 6.17 20.77; H139 4.63 6.23 19.22", "the path's end": "N5 1.84 3.28 16.74; N10 1.83 6.25 16.74; Ga15 0.99 1.61 16.17; Ga18 3.62 3.18 16.04; Ga19 0.91 4.75 15.90; H125 2.03 0.94 19.06; In127 1.91 4.72 18.52; C128 1.98 1.40 20.05; H129 1.99 0.63 20.82; H130 2.84 2.06 20.20; H131 1.07 1.99 20.14; C132 0.06 4.77 19.68; H133 0.32 4.72 20.74; H134 -0.49 5.70 19.52; H135 -0.61 3.93 19.46; C136 3.75 4.84 19.69; H137 4.29 5.77 19.51; H138 3.47 4.82 20.75; H139 4.44 4.01 19.52"}, "run_times": ["relaxations with the learned potential PET-MAD and D3(BJ) (126 atoms): 21 s on 8 vCPUs (Intel Xeon).", "search for the step's paths with the learned potential PET-MAD and D3(BJ) (139 atoms): 1,225 s on 16 vCPUs (AMD EPYC).", "r²SCAN+rVV10 relaxation in our DFT code, with the learned potential PET-MAD choosing the steps, 4 runs (126 to 139 atoms): 48 to 133 s each on 16 vCPUs (AMD EPYC, Intel Xeon).", "r²SCAN+rVV10 single point in our DFT code, with a search for lower electronic states, 7 runs (126 to 139 atoms): 128 to 414 s each on 16 vCPUs (AMD EPYC, AMD EPYC 9755, Intel Xeon, Intel Xeon Platinum 8488C).", "r²SCAN+rVV10 relaxation of a molecule in our DFT code, with the learned potential PET-MAD choosing the steps, 2 runs (5 to 13 atoms): 17 to 23 s each on 8 vCPUs (AMD EPYC).", "r²SCAN+rVV10 single point of a molecule in our DFT code, with a search for lower electronic states, 4 runs (5 to 13 atoms): 24 to 48 s each on 8 vCPUs (AMD EPYC, AMD EPYC 9755).", "r²SCAN+rVV10 search for saddles and their ends in our DFT code, with the learned potential PET-MAD choosing the steps (139 atoms): 852 s on 16 vCPUs (AMD EPYC).", "rev-vdW-DF2 single point of a molecule in our DFT code, with a search for lower electronic states, 2 runs (5 to 13 atoms): 19 to 21 s each on 8 vCPUs (AMD EPYC, AMD EPYC 9755).", "RPBE single point of a molecule in our DFT code, with a search for lower electronic states, 2 runs (5 to 13 atoms): 11 to 12 s each on 8 vCPUs (AMD EPYC, AMD EPYC 9755).", "HSE06-D3(BJ) single point of a molecule in our DFT code, with a search for lower electronic states, 2 runs (5 to 13 atoms): 21 to 28 s each on 8 vCPUs (AMD EPYC).", "ωB97M-V single point of a molecule in our DFT code, with a search for lower electronic states, 2 runs (5 to 13 atoms): 50 to 71 s each on 8 vCPUs (AMD EPYC).", "rev-vdW-DF2 single point in our DFT code, with a search for lower electronic states (126 atoms): 146 s on 16 vCPUs (AMD EPYC).", "RPBE single point in our DFT code, with a search for lower electronic states (126 atoms): 114 s on 16 vCPUs (AMD EPYC 9755).", "HSE06-D3(BJ) single point in our DFT code, with a search for lower electronic states (126 atoms): 1,635 s on 16 vCPUs (AMD EPYC 9755).", "ωB97M-V single point in our DFT code, with a search for lower electronic states (126 atoms): 2,800 s on 16 vCPUs (Intel Xeon).", "r²SCAN+rVV10 single point in our DFT code, with a search for lower electronic states (126 atoms): 355 s on 32 vCPUs (AMD EPYC 9755).", "rev-vdW-DF2 single points on 4 structures in our DFT code, with a search for lower electronic states (139 atoms): 833 s on 16 vCPUs (AMD EPYC 9755).", "RPBE single points on 4 structures in our DFT code, with a search for lower electronic states (139 atoms): 419 s on 16 vCPUs (AMD EPYC).", "HSE06-D3(BJ) single points on 4 structures in our DFT code, with a search for lower electronic states (139 atoms): 2,937 s on 16 vCPUs (AMD EPYC).", "ωB97M-V single points on 4 structures in our DFT code, with a search for lower electronic states (139 atoms): 16,251 s on 16 vCPUs (Intel Xeon 6975P-C).", "r²SCAN+rVV10 single points on 4 structures in our DFT code, with a search for lower electronic states (139 atoms): 1,582 s on 32 vCPUs (AMD EPYC 9755).", "r²SCAN+rVV10 force constants by finite differences in our DFT code, 5 runs (126 to 139 atoms): 944 to 6,369 s each on 16 vCPUs (AMD EPYC, AMD EPYC 9755, Intel Xeon).", "r²SCAN+rVV10 force constants by finite differences in our DFT code, 2 runs (5 to 13 atoms): 137 to 400 s each on 8 vCPUs (AMD EPYC, AMD EPYC 9755)."]}